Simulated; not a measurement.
{"formula": "BaZn2As2", "space_group": "Pnma", "property": "elastic stiffness", "method": {"name": "r²SCAN, from the stresses under strains of about 1% with the atoms relaxed, at 0 K", "program": "dft", "known_error": "In our tests of r²SCAN on semiconductors and insulators without moments, the bulk modulus was typically 6% from the measured one (167 crystals), and the shear modulus 4%, mostly too high (57)."}, "notes": ["The constants are the independent ones, in Voigt's notation, with x along a and y in the plane of a and b.", "The first three moduli are a polycrystal's, as Hill's means of Reuss's and Voigt's bounds, and they give the sound speeds and the Debye temperature. The hydrostatic bulk modulus is a single crystal's, in the limit of zero pressure. The minimum conductivity is Cahill's estimate of what vibrations alone would carry in the same solid fully disordered, at high temperature, and isn't the crystal's.", "An elastically stable crystal can still have unstable vibrations."], "caution": "The crystal's structure or ground state is in some doubt; see the notes after the results.", "structure": {"cell": {"a": 10.032, "b": 4.246, "c": 10.874}, "sites": [["Ba", "4c", 0.247, 0.25, 0.3262], ["Zn", "4c", 0.048, 0.25, 0.6172], ["Zn", "4c", 0.099, 0.25, 0.0505], ["As", "4c", 0.3504, 0.25, 0.0399], ["As", "4c", 0.4788, 0.25, 0.6595]], "relaxed_in": "r²SCAN", "starting_structure": "a measured one from the Crystallography Open Database"}, "values": {"bulk_modulus_GPa": 59.3, "shear_modulus_GPa": 34.6, "young_modulus_GPa": 86.9, "poisson_ratio": 0.26, "elastically_stable": true, "elastic_constants_GPa": {"C11": 87.5, "C12": 33.2, "C13": 40.4, "C22": 115, "C23": 35.9, "C33": 117, "C44": 33.2, "C55": 30.6, "C66": 41.4}, "density_g_per_cm3": 5.99, "hydrostatic_bulk_modulus_GPa": 58.8, "bulk_modulus_bounds_GPa": [58.8, 59.8], "shear_modulus_bounds_GPa": [34.2, 35.0], "universal_anisotropy_index": 0.14, "bulk_over_shear_modulus": 1.71, "young_moduli_along_x_y_z_GPa": [69.4, 98.1, 93.8], "linear_compressibilities_along_x_y_z_per_TPa": [7.43, 5.17, 4.41], "longitudinal_sound_speed_km_per_s": 4.19, "transverse_sound_speed_km_per_s": 2.4, "mean_sound_speed_km_per_s": 2.67, "debye_temperature_K": 279, "minimum_lattice_thermal_conductivity_W_per_m_K": 0.62}, "ground_state": {"method": "r²SCAN", "program": "dft", "energy_above_hull_meV_per_atom": 0, "magnetic_order": "none"}, "notes_on_the_results": {"notes": ["The remaining notes are on the crystal's structure and ground state.", "Learned potentials relaxed some other structures of this formula and put them higher, and DFT didn't calculate them, so one may still be lower.", "At its size, the gap in r²SCAN is typically 20 to 40% too narrow, by our tests, and can be under half the real one."]}, "run_times": {"this_property": ["r²SCAN relaxation in a fixed cell for the elastic constants, 7 runs (20 atoms, 126 k-points): from 55 s (2 steps) to 3.2 min (4 steps) on 4 vCPUs, summing to 13 min."]}}